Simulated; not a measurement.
{"formula": "SrCO3", "space_group": "Pnma", "property": "dielectric response", "method": {"name": "r²SCAN perturbation theory, at 0 K", "program": "dft", "known_error": "In our tests against measurements, in r²SCAN, electronic permittivities of main-group and closed-shell compounds were typically 4% too high (65 crystals), and static ones under 20 were 4% off (85, mostly measured at room temperature)."}, "notes": ["The indices and the reflectance, at normal incidence, hold well below the gap and above the vibrations, and the polarisability is by Clausius and Mossotti's relation. A single permittivity is a mean over directions, and the single index and the reflectance follow from the mean electronic permittivity. The principal indices are listed lowest first, and the birefringence is their spread.", "Tensors have x along a and y in the plane of a and b, and a Born tensor is that of the atom at its site's listed position, with a row for each direction of the field. An element's sites are numbered in the structure's order.", "The listed frequencies are harmonic, at Γ and transverse, with each degenerate set given once. Stability away from Γ wasn't calculated.", "The remaining notes are on the crystal's structure and ground state.", "The gap in r²SCAN is typically 20 to 30% too narrow, by our tests."], "values": {"static_permittivity": 7.11, "electronic_permittivity": 2.64, "ionic_permittivity": 4.47, "refractive_index": 1.63, "principal_refractive_indices": [1.526, 1.674, 1.674], "birefringence": 0.148, "reflectance_below_the_gap": 0.057, "electronic_polarisability_Å3_per_formula_unit": 5.46, "static_permittivity_tensor": [[6.28, 0, 0], [0, 7.92, 0], [0, 0, 7.14]], "electronic_permittivity_tensor": [[2.33, 0, 0], [0, 2.8, 0], [0, 0, 2.8]], "born_charges_e": [{"site": "Sr", "mean": 2.49, "tensor": [[2.36, 0, 0.06], [0, 2.58, 0], [-0.1, 0, 2.54]]}, {"site": "C", "mean": 2.01, "tensor": [[0.36, 0, -0.03], [0, 2.81, 0], [-0.05, 0, 2.86]]}, {"site": "O1", "mean": -1.49, "tensor": [[-0.91, 0, -0.1], [0, -1.26, 0], [-0.14, 0, -2.3]]}, {"site": "O2", "mean": -1.51, "tensor": [[-0.9, -0.09, 0.06], [-0.14, -2.07, 0.43], [0.08, 0.45, -1.55]]}], "infrared_active_frequencies_cm-1": [103, 140, 171, 176, 178, 184, 188, 200, 219, 263, 264, 696, 703, 711, 848, 890, 1083, 1083, 1447, 1449, 1458], "permittivity_that_each_adds": [0.01, 0.37, 1.09, 0.57, 0.1, 0.11, 0.09, 1.1, 0.72, 0.0, 0.0, 0.0, 0.01, 0.0, 0.03, 0.0, 0.0, 0.0, 0.0, 0.14, 0.14], "other_optical_frequencies_cm-1": [101, 103, 105, 115, 128, 131, 150, 151, 161, 169, 175, 181, 182, 184, 184, 196, 218, 236, 239, 248, 251, 262, 693, 694, 698, 699, 708, 849, 889, 1081, 1084, 1403, 1421, 1448, 1459, 1558], "highest_polar_longitudinal_frequency_cm-1": 1568}, "measured": ["The measured highest Raman-active phonon that isn't an LO mode is 1546 cm⁻¹, by Raman spectroscopy, on a natural single crystal (Martens et al., American Mineralogist, 2004).", "The measured static permittivity is 8.85, at 298 K, by dielectric measurement at 200 kHz (quoted by Young and Frederikse, Journal of Physical and Chemical Reference Data, 1973).", "A measured frequency includes anharmonicity, which a harmonic one leaves out, and a mode that the measurement doesn't see can lie higher.", "A static permittivity can change greatly with temperature where a phonon is soft.", "Measured: refractive index 1.61 (at 589 nm).", "Measured: refractive index 1.62 (aragonite type, average over the principal directions).", "Measured: size of the birefringence 0.148 (strontianite, at 589 nm).", "Measured: size of the birefringence 0.15 (strontianite, single crystal, at 589 nm).", "Measured: static permittivity 8.85 (strontianite, at 167 kHz).", "Measured: static permittivity 8.85.", "Measured: static permittivity 8.85 (strontianite, at 1 MHz)."], "structure": {"cell": {"a": 5.987, "b": 5.114, "c": 8.434}, "sites": [["Sr", "4c", 0.2434, 0.25, 0.0837], ["C", "4c", 0.087, 0.25, 0.7416], ["O", "4c", 0.0963, 0.25, 0.5894], ["O", "8d", 0.0876, 0.0321, 0.8183]], "relaxed_in": "r²SCAN", "starting_structure": "a measured one from the Crystallography Open Database"}, "ground_state": {"method": "r²SCAN", "program": "dft", "energy_above_hull_meV_per_atom": 0, "magnetic_order": "none"}, "notes_on_the_results": {"notes": ["Of the 4.47 that the ions add to the mean permittivity, 1.10 comes from the vibration at 200 cm⁻¹ (kinetic energy 62% O and 31% Sr), 1.09 from that at 171 cm⁻¹ (48% Sr, 41% O and 11% C) and 0.72 from that at 219 cm⁻¹ (66% O and 29% Sr). The lowest vibration that adds 0.1 or more is at 140 cm⁻¹ (89% O), and adds 0.37. The polar vibrations' mean frequency, weighted by what each adds and taken over inverse squares, is 188 cm⁻¹.", "The lowest optical vibration's kinetic energy is 66% Sr and 28% O, and the highest one's 72% C and 28% O.", "The structure's symmetry forbids piezoelectricity."]}, "run_times": {"this_property": ["r²SCAN DFPT Γ-point phonons, permittivity and Born charges with their ground state (20 atoms, 36 k-points, further k-points of its own for the field's response): 32 s on 16 vCPUs (AMD EPYC)."]}}